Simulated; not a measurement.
{"formula": "ErAl2", "space_group": "Fd-3m", "property": "optical response and colour of a metal", "method": {"name": "r²SCAN", "program": "our DFT code", "known_error": "In our tests on 21 metals, its reflectance near 633 nm missed the measured one by 4 percentage points in the median, but by 19 to 28 in copper, TiN and AuAl₂, and in an earlier test by 38 in VN."}, "notes": ["The spectrum is that of independent particles, without local fields or spin–orbit coupling. The free electrons' damping isn't calculated, but taken as 0.1 eV. The transitions between bands are smeared by 0.1 eV, and their lifetimes, which would smooth peaks and dips, are left out.", "A reflectance is a flat surface's at normal incidence, and the colour is that of its mirror reflection in daylight. They and ε are means over polarisations. The film is free-standing and has that mean ε, and the sunlight is AM1.5G. The sphere is far smaller than the wavelength, and a value for a range is a mean over photon energy.", "The 4f electrons of Er are held in the core, so every transition from or to them is missing.", "The lowest plasmon is taken as the first energy at which ε₁ rises through zero with an ε₂ under 2, or under 5 if that zero is sharp. The strongest peak of energy loss can lie far higher. Over 8 eV ε₁ often grazes zero, so the plasmon can be many eV wide, and another zero could have counted. Its energy hasn't been tested against measurement.", "The remaining notes are on the crystal's structure and ground state.", "Er is calculated as trivalent, with its 4f electrons held in the core, so their moment and levels are left out. Its PAW file is pslibrary's, regenerated with an added f projector that was set by agreement with VASP."], "caution": "The crystal's structure or ground state is in some doubt; see the notes after the results.", "structure": {"origin_choice": 2, "cell": {"a": 7.78}, "sites": [["Er", "8a", 0.125, 0.125, 0.125], ["Al", "16d", 0.5, 0.5, 0.5]], "relaxed_in": "r²SCAN", "starting_structure": "a calculated one from the Materials Project"}, "values": {"unscreened_plasma_energy_of_free_electrons_eV": 3.94, "lowest_plasmon_eV": 14.96, "interband_onset_eV": null, "reflectance_percent": {"450 nm": 60, "550 nm": 66, "633 nm": 62, "650 nm": 61}, "permittivity_at_633_nm": {"ε1": 3.6, "ε2": 39}, "interband_ε2": {"0.5 eV": 57, "0.75 eV": 34, "1 eV": 24, "1.25 eV": 24, "1.5 eV": 32, "2 eV": 38, "3 eV": 16, "5 eV": 7.0}, "colour_CIELAB": {"L*": 84, "a*": -3, "b*": 4, "C*": 5}, "sunlight_absorbed_by_an_opaque_piece_percent": 40, "daylight_through_a_10_nm_film_percent": 13, "absorption_of_a_small_sphere_in_water_um2_per_um3": {"400 to 700 nm": 12, "700 to 1350 nm": 4.0}, "mean_interband_ε2_from_800_to_2500_nm": 32}, "ground_state": {"method": "r²SCAN", "program": "our DFT code", "energy_above_hull_meV_per_atom": 0, "magnetic_order_without_4f_moments": "none"}, "notes_on_the_results": {"notes": ["The mean ε₁ first rises through zero at 0.92 eV, but with an ε₂ of 27 that is too damped to count as a plasmon. The lowest zero that is sharp, or has little loss, is the plasmon at 14.96 eV.", "Up to 8 eV, the mean ε₂ of the transitions between bands has local peaks of 39 at 2.0 eV and 17 at 4.0 eV. It is already over 1 at 0.3 eV, the lowest energy that is looked at, so no onset is given. A clear window, in which it stays under 1 just above the plasmon, is looked for only where the plasmon lies under 5 eV.", "The absorption of a small sphere of it in water has no strong, clear peak between 0.5 and 5 eV, but rises to 50 μm² per μm³ by 5 eV. The sphere's plasmon needs ε₁ near −3.5 and a small ε₂.", "The remaining notes are on the crystal's structure and ground state.", "Learned potentials relaxed some other structures of this formula and put them higher, and DFT didn't calculate them, so one may still be lower."]}, "run_times": {"this_property": ["Our DFT code, r²SCAN single point with independent-particle optics (6 atoms, 8×8×8 k-mesh, 45 empty bands): 87 s on 4 vCPUs (AMD EPYC)."]}}